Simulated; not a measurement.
{"formula": "Eu2TbPuO6", "space_group": "C2/m", "property": "band gap", "method": {"name": "HSE06, without phonons or spin–orbit coupling", "program": "our DFT code", "known_error": "We have no test on such magnets, and in our tests on four magnetic dioxides of actinides HSE06 missed the measured gap by 0.3 eV on average."}, "notes": ["Whether the gap is direct is judged in the zone of the magnetic cell, which is twice as large as the crystal's primitive cell and folds its bands.", "Real 4f levels can lie within the gap, and absorb light below it.", "HSE06 with spin–orbit coupling isn't set up here for magnets.", "Spin–orbit coupling, which is left out, splits a partly filled f shell, and may change this gap markedly.", "The remaining notes are on the crystal's structure and ground state.", "Tb is calculated as trivalent, with its 4f electrons held in the core, so their moment and levels are left out. Its PAW file is pslibrary's, regenerated with an added f projector that was set by agreement with VASP.", "r²SCAN can make the volume of a compound of divalent Eu 5% too small. It also binds trivalent Eu too weakly, by about 0.6 eV for each Eu atom beyond its usual error, in our test against measurement.", "A partly filled 5f shell has several states in r²SCAN, and a calculation can end in one that is up to 0.1 eV per atom above the lowest, with another gap and another ranking of the magnetic orders.", "r²SCAN can give a metal moments that are too large, or that the real one lacks, and can choose the wrong order."], "caution": "The crystal's structure or ground state is in some doubt; see the notes after the results.", "values": {"band_gap_eV": 0.14, "gap_type": "indirect, but nearly direct", "least_direct_gap_eV": 0.16, "band_gap_with_spin_orbit_eV": null}, "structure": {"cell": {"a": 10.466, "b": 6.004, "c": 5.939, "beta": 124.81}, "sites": [["Eu", "4i", 0.252, 0, 0.7187], ["Tb", "2a", 0, 0, 0], ["Pu", "2d", 0, 0.5, 0.5], ["O", "4i", 0.2546, 0, 0.1193], ["O", "8j", 0.0804, 0.2539, 0.332]], "relaxed_in": "r²SCAN", "starting_structure": "a calculated one from the Open Quantum Materials Database"}, "ground_state": {"method": "r²SCAN", "program": "our DFT code", "energy_above_hull_meV_per_atom": 65, "band_gap_eV": 0.0, "magnetic_order_without_the_4f_moments_of_Tb": "antiferromagnetic"}, "notes_on_the_results": {"notes": ["The remaining notes are on the crystal's structure and ground state.", "The ground state's moments on plutonium are the spins alone, without the orbital moments that spin–orbit coupling brings. The real moments on plutonium, and their order, may be quite different, or they may vanish.", "Its Eu has a moment of about 6 μB, which marks it as trivalent, or nearly so. The real trivalent ion has no moment in its ground state, since its orbital moment, which is left out here, cancels its spin. r²SCAN also puts its one empty majority-spin 4f level at or just above the Fermi level, which closes any real gap or makes it far too narrow.", "r²SCAN puts europium's filled 4f states too high, which often closes a gap. In that functional the crystal's electrons nearly fill whole bands, so the real one may well be a semiconductor. r²SCAN puts the filled 5f levels of plutonium too high and the empty ones too low, which can close a gap. Such salts are usually insulators, so the real crystal may well have a gap."]}, "run_times": {"this_property": ["Our DFT code, HSE06 single point with band energies, 3 runs (20 atoms, 60 k-points, spin-polarised): from 27 min (bands at 8 k-points) to 47 min (bands at 7 k-points) on 32 vCPUs (AMD EPYC), summing to 1.7 h.", "Our DFT code, PBEsol+U single point, 2 runs (20 atoms, 12 k-points, spin-polarised): 12 to 39 s each on 4 vCPUs (AMD EPYC).", "Our DFT code, PBEsol+U search for the lowest filling of the orbitals (20 atoms, 12 k-points, spin-polarised, light settings): 3.2 min on 4 vCPUs (AMD EPYC).", "Together these used 56 vCPU-hours."]}}